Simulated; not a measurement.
{"formula": "GaF3", "space_group": "Im-3", "property": "electric field gradients and quadrupole couplings", "method": {"name": "r²SCAN", "program": "dft", "known_error": "In our tests on 74 crystals, 83 quadrupole couplings of various elements lay typically 10% from the measured ones, and within 25% four times in five, though small ones can be far off."}, "notes": ["The gradients are for atoms at rest. Vzz is the tensor's principal value of largest size. A coupling is the size of eQVzz/h, for the isotope's tabulated quadrupole moment Q (Stone, IAEA, INDC(NDS)-0833, 2021).", "The remaining notes are on the crystal's structure and ground state.", "The gap of a halide in r²SCAN is typically 25 to 35% too narrow, by our tests."], "structure": {"cell": {"a": 7.297}, "sites": [["Ga", "8c", 0.25, 0.25, 0.25], ["F", "24g", 0, 0.1998, 0.2927]], "relaxed_in": "r²SCAN", "starting_structure": "a calculated one from the Open Quantum Materials Database"}, "values": {"sites": {"Ga": {"Vzz_1e21_V_per_m2": -0.078, "asymmetry": 0.0, "Vzz_axis": "along ⟨111⟩", "isotope": "69Ga", "quadrupole_coupling_size_MHz": 0.324, "highest_NQR_line_MHz": 0.162}, "F": {"Vzz_1e21_V_per_m2": 15.3, "asymmetry": 0.14}}}, "ground_state": {"method": "r²SCAN", "program": "dft", "energy_above_hull_meV_per_atom": 9, "magnetic_order": "none"}, "notes_on_the_results": {"notes": ["Among the atoms of Ga, Vzz lies along 4 different directions.", "By Löwdin's projections, Ga's p orbital along the axis of Vzz holds 0.35 electrons, and the two across it 0.35 each on average. These counts move charge from anions to cations, so they compare only between sites with like neighbours, and to about 0.03 electron. In our tests an imbalance of under 0.2 electron followed the gradient poorly.", "The remaining notes are on the crystal's structure and ground state.", "The crystal lies 9 meV per atom above another structure of this formula, a measured one (COD 8100893) in space group R-3c."]}, "run_times": {"this_property": ["r²SCAN single point with electric field gradients (16 atoms, 6×6×6 k-mesh): 6 s on 4 vCPUs (AMD EPYC).", "r²SCAN single point (16 atoms, 6×6×6 k-mesh): 8 s on 4 vCPUs (AMD EPYC).", "Together these used 56 vCPU-seconds."]}}